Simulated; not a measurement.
{"formula": "Tl2Sn2Se3", "space_group": "C2/m", "property": "Bader charges", "method": {"name": "r²SCAN+rVV10, with Bader's analysis of the density", "program": "our DFT code", "known_error": "In our tests on over 100 crystals, our DFT code's and VASP's mean charges of an element differed by 0.01 e in the median, and by about 0.3 e at most, in perchlorates, where our DFT code's match a calculation with all the electrons."}, "notes": ["Sites are numbered by element in the order of the structure's list, and are given only where an element's atoms differ by 0.05 e or more.", "A Bader charge is not an oxidation state: in a salt it's usually smaller, and in an alloy it also counts how the atoms share the space.", "Our own script averages the atoms' charges, and gives any maximum of the density on a bond between two like atoms of a non-metal or metalloid to those atoms.", "Electrons between the atoms, as in an electride, count as an atom's unless the density has a maximum there.", "The values leave out spin–orbit coupling."], "caution": "The crystal's structure or ground state is in some doubt; see the notes after the results.", "values": {"mean_charges_e": {"Tl": 0.47, "Sn": 0.87, "Se": -0.89}, "charges_of_unlike_sites_e": {"Se1": -0.93, "Se2": -0.88}, "mean_basin_volumes_Å3": {"Tl": 30.5, "Sn": 25.8, "Se": 30.1}}, "structure": {"cell": {"a": 14.085, "b": 4.236, "c": 6.827, "beta": 94.75}, "sites": [["Tl", "4i", 0.109, 0, 0.4093], ["Sn", "4i", 0.3708, 0, 0.1339], ["Se", "2a", 0, 0, 0], ["Se", "4i", 0.2729, 0, 0.7781]], "relaxed_in": "r²SCAN+rVV10", "starting_structure": "a calculated one from the Alexandria database"}, "ground_state": {"method": "r²SCAN+rVV10", "program": "our DFT code", "energy_above_hull_meV_per_atom": 16, "magnetic_order": "none"}, "notes_on_the_results": {"notes": ["The remaining notes are on the crystal's structure and ground state.", "The ground state's bands, in r²SCAN+rVV10, touch or overlap only slightly, and that functional can close a real gap."]}, "run_times": {"this_property": ["Our DFT code, r²SCAN+rVV10 single point with Bader charges (7 atoms, 200 k-points): 49 s on 4 vCPUs (Intel Xeon)."]}}